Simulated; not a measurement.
{"formula": "CaEu2Po3", "space_group": "P-3m1", "property": "band gap", "method": {"name": "HSE06, without phonons or spin–orbit coupling", "program": "dft", "known_error": "In our tests on three rock-salt chalcogenides of divalent europium, HSE06's gap was 1 to 1.5 eV narrower than the measured one, and we have no test on its other compounds."}, "notes": ["The least direct gap is taken within one spin.", "Spin–orbit coupling, which is left out, may narrow or close this gap.", "In our tests on 27 insulators with polonium, it took 0.7 eV off the gap in the median, and up to 1.5.", "HSE06 with spin–orbit coupling isn't set up here for magnets.", "The remaining notes are on the crystal's structure and ground state.", "Nearly all the compounds of Po from which the hull is built are copies of like elements' compounds, so a missing competing phase is likelier than usual.", "r²SCAN puts Eu's filled 4f levels too high, which narrows the gap of a compound of divalent Eu or closes it, and its volume can be 5% too small."], "caution": "The crystal's structure or ground state is in some doubt; see the notes after the results.", "structure": {"cell": {"a": 4.679, "c": 11.468}, "sites": [["Ca", "1a", 0, 0, 0], ["Eu", "2d", "1/3", "2/3", 0.3304], ["Po", "1b", 0, 0, 0.5], ["Po", "2d", "1/3", "2/3", 0.8401]], "relaxed_in": "r²SCAN+rVV10", "starting_structure": "a guess, made by putting other elements into a known structure and scaling its cell"}, "values": {"band_gap_eV": 1.15, "gap_type": "indirect", "valence_top_at": "Γ", "conduction_bottom_at": "M", "least_direct_gap_eV": 1.75, "least_direct_gap_at": "M", "band_gap_with_spin_orbit_eV": null}, "ground_state": {"method": "r²SCAN+rVV10", "program": "dft", "energy_above_hull_meV_per_atom": 4, "band_gap_eV": 0.0, "band_gap_with_spin_orbit_eV": 0.0, "magnetic_order": "ferromagnetic", "kind_of_order_is_decided_in_this_method": false}, "notes_on_the_results": {"notes": ["Both edges belong to the majority spin.", "The structure was relaxed as a metal's, since r²SCAN+rVV10 leaves it no gap.", "The remaining notes are on the crystal's structure and ground state.", "The magnetic order is undecided, since the lowest states are too close to rank with confidence.", "The ground state's bands, in r²SCAN+rVV10, touch or overlap only slightly, and that functional can close a real gap.", "Spin–orbit coupling takes the ground state's density of states at the Fermi level from 0.07 to 0.42 per eV per atom.", "r²SCAN+rVV10 can choose the wrong magnetic order in a metal."]}, "run_times": {"this_property": ["HSE06 single point with band energies (6 atoms, 72 k-points, bands at 1 k-point, spin-polarised): 68 s on 16 vCPUs (Intel Xeon)."]}}